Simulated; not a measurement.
{"formula": "CaY12Ni6", "space_group": "Im-3", "property": "relaxed structure and formation energy", "method": {"name": "r²SCAN", "program": "dft", "known_error": "On alloys and other crystals with few anions or none in our tests, it missed measured formation enthalpies by 0.05 eV per atom and volumes by 1.5% on average. Its competing phases and elements may have used any of our builds. Put on one zero, their energies agreed within 0.13 meV per atom in nine of ten, but about one magnetic run in fifty ended in another state."}, "notes": ["A learned potential took the relaxation's first steps, and DFT finished it. No distortion of lower symmetry was looked for, except any that an order of spins or orbitals brings, so the crystal may be unstable against one.", "The hull is built from a list of measured and predicted phases of these elements, in the same method. Most of those were relaxed by a learned potential and then loosely by DFT, which in a few left the potential's cell as it was.", "In our tests the cohesive energies of 22 transition metals missed by 0.4 eV per atom on average, and a compound carries its elements' errors in proportion.", "The states at the Fermi level are averaged over about 0.1 eV.", "The formation energy is relative to fcc Ca, hcp Y (ferromagnetic in r²SCAN, unlike the real metal; the moments lower that metal by about 40 meV per Y atom) and ferromagnetic fcc Ni.", "Our list of phases has no other structure of this formula, so none was compared."], "caution": "Some of these results are doubtful; see the notes after them.", "values": {"formation_energy_eV_per_atom": -0.193, "energy_above_hull_meV_per_atom": 54, "cohesive_energy_eV_per_atom": 4.37, "band_gap_eV": 0.0, "states_at_fermi_level_per_eV_per_atom": 0.93, "unenhanced_sommerfeld_coefficient_mJ_per_K2_per_mol_of_atoms": 2.19, "density_g_per_cm3": 4.93, "volume_Å3_per_atom": 25.87, "magnetic_order": "ferromagnetic", "kind_of_order_is_decided_in_this_method": true, "net_moment_μB_per_formula_unit": 1.1, "dimensions_of_bonding": 3, "is_polar": false, "nearest_neighbours_Å": {"Ni–Ni": 2.4, "Y–Ni": 2.65, "Ca–Y": 3.65}, "neighbours": {"Ca": "12 Y at 3.65 Å [icosahedron]", "Y": "3 Ni (1 at 2.65 and 2 at 2.87 Å), 6 Y (4 at 3.61, 1 at 3.67 and 1 at 3.72 Å) and 1 Ca at 3.65 Å [1 more Ni at 3.67 Å]", "Ni": "1 Ni at 2.40 Å and 6 Y (2 at 2.65 and 4 at 2.87 Å)"}, "lowest_mixture_of_other_formulas": [{"formula": "Y3Ni", "space_group": "Pnma", "share_of_atoms": 0.632, "formation_energy_eV_per_atom": -0.206, "structure_is_from": "the Materials Project"}, {"formula": "YNi", "space_group": "Pnma", "share_of_atoms": 0.316, "formation_energy_eV_per_atom": -0.374, "structure_is_from": "the Materials Project"}, {"formula": "Ca", "share_of_atoms": 0.053}], "energy_above_that_mixture_meV_per_atom": 54}, "structure": {"cell": {"a": 9.943}, "sites": [["Ca", "2a", 0, 0, 0], ["Y", "24g", 0, 0.1868, 0.3154], ["Ni", "12e", 0.1208, 0, 0.5]], "relaxed_in": "r²SCAN", "before_relaxation": {"source": "a calculated one from the Alexandria database", "space_group": "Im-3", "cell": {"a": 9.945}, "sites": [["Ca", "2a", 0, 0, 0], ["Y", "24g", 0, 0.187, 0.3134], ["Ni", "12e", 0.1212, 0, 0.5]]}}, "notes_on_the_results": {"notes": ["DFT often gives a metal weak moments that the real one lacks, so this one's may not be real."]}, "run_times": {"relaxation_and_ground_state": ["The learned potential PET-OMat, first guess at the structure, which DFT may not use (19 atoms): 13 s on 4 vCPUs (AMD EPYC).", "r²SCAN single point, 2 runs (19 atoms): 28 s (5×5×5 k-mesh, light settings) and 1.7 min (3×3×3 k-mesh, spin-polarised) on 4 vCPUs (Intel Xeon).", "r²SCAN single point, 10 runs: from 14 s to 5.6 min (both of those: 19 atoms, 5×5×5 k-mesh, spin-polarised, light settings) on 16 vCPUs (Intel Xeon), summing to 13 min.", "r²SCAN relaxation (19 atoms, 5×5×5 k-mesh, spin-polarised, 5 steps): 83 s on 16 vCPUs (Intel Xeon).", "r²SCAN single point with band energies (19 atoms, 6×6×6 k-mesh, bands at 35 k-points, spin-polarised): 57 s on 16 vCPUs (Intel Xeon).", "Together these used 4.2 vCPU-hours."]}}